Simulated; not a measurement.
{"formula": "Hf2ZrNi4Bi2Sb2", "space_group": "I-42m", "property": "relaxed structure and formation energy", "method": {"name": "r²SCAN", "program": "dft", "known_error": "On compounds other than oxides and halides in our tests, it missed measured formation enthalpies by 0.06 eV per atom and volumes by 1.6% on average. Its competing phases and elements may have used any of our builds. Put on one zero, their energies agreed within 0.13 meV per atom in nine of ten, but about one magnetic run in fifty ended in another state."}, "notes": ["A learned potential took the relaxation's first steps, and DFT finished it. No distortion of lower symmetry was looked for, except any that an order of spins or orbitals brings, so the crystal may be unstable against one.", "The values with spin–orbit coupling rest on a further run, with no atom moved. All the others leave it out. In our tests on four compounds of Pb, formation energies lay 0.12 eV per atom below measured enthalpies on average without the coupling, and 0.03 below with it.", "The hull is built from a list of measured and predicted phases of these elements, in the same method. Most of those were relaxed by a learned potential and then loosely by DFT, which in a few left the potential's cell as it was.", "In our tests the cohesive energies of 22 transition metals missed by 0.4 eV per atom on average, and a compound carries its elements' errors in proportion.", "Without spin–orbit coupling, which lowers free atoms of Tl, Pb, Bi and Po, the cohesive energy is too high.", "Our list of phases has no other structure of this formula, so none was compared."], "caution": "Some of these results are doubtful; see the notes after them.", "structure": {"cell": {"a": 6.141, "c": 11.959}, "sites": [["Hf", "4d", 0, 0.5, 0.25], ["Zr", "2a", 0, 0, 0], ["Ni", "8i", 0.2365, 0.2365, 0.1266], ["Bi", "4e", 0, 0, 0.2692], ["Sb", "4c", 0, 0.5, 0]], "relaxed_in": "r²SCAN", "before_relaxation": {"source": "a calculated one from the Open Quantum Materials Database", "space_group": "I-42m", "cell": {"a": 6.178, "c": 12.027}, "sites": [["Hf", "4d", 0, 0.5, 0.25], ["Zr", "2a", 0, 0, 0], ["Ni", "8i", 0.2377, 0.2377, 0.126], ["Bi", "4e", 0, 0, 0.269], ["Sb", "4c", 0, 0.5, 0]]}}, "values": {"formation_energy_eV_per_atom": -0.526, "energy_above_hull_meV_per_atom": 17, "cohesive_energy_eV_per_atom": 4.77, "band_gap_eV": 0.69, "gap_is_direct": false, "least_direct_gap_eV": 0.99, "density_g_per_cm3": 9.9, "volume_Å3_per_atom": 20.5, "magnetic_order": "none", "formation_energy_with_spin_orbit_eV_per_atom": -0.501, "band_gap_with_spin_orbit_eV": 0.65, "least_direct_gap_with_spin_orbit_eV": 0.94, "dimensions_of_bonding": 3, "is_polar": false, "nearest_neighbours_Å": {"Zr–Ni": 2.55, "Ni–Bi": 2.61, "Hf–Ni": 2.63, "Ni–Sb": 2.65}, "neighbours": {"Hf": "4 Ni at 2.63 Å, 2 Sb at 2.99 Å and 4 Bi at 3.08 Å", "Zr": "4 Ni at 2.55 Å, 4 Sb at 3.07 Å and 2 Bi at 3.22 Å", "Ni": "1 Zr at 2.55 Å, 2 Bi at 2.61 and 2.67 Å, 2 Hf at 2.63 Å and 2 Sb at 2.65 Å", "Bi": "4 Ni (2 at 2.61 and 2 at 2.67 Å), 4 Hf at 3.08 Å and 1 Zr at 3.22 Å", "Sb": "4 Ni at 2.65 Å, 2 Hf at 2.99 Å and 2 Zr at 3.07 Å"}, "lowest_mixture_of_other_formulas": [{"formula": "Hf3Ni4Sb4", "space_group": "I-42m", "share_of_atoms": 0.5, "formation_energy_eV_per_atom": -0.67, "structure_is_from": "OQMD"}, {"formula": "Zr3Ni4Bi4", "space_group": "I-42m", "share_of_atoms": 0.333, "formation_energy_eV_per_atom": -0.445, "structure_is_from": "OQMD"}, {"formula": "HfNiBi", "space_group": "Pmma", "share_of_atoms": 0.114, "formation_energy_eV_per_atom": -0.393, "structure_is_from": "Alexandria"}, {"formula": "HfNi3", "space_group": "R-3m", "share_of_atoms": 0.03, "formation_energy_eV_per_atom": -0.498, "structure_is_from": "the Materials Project"}, {"formula": "Bi", "share_of_atoms": 0.023}], "energy_above_that_mixture_meV_per_atom": 17}, "notes_on_the_results": {"notes": ["With a gap as narrow as this crystal's, r²SCAN can put the wrong valley lowest, as it does in Ge.", "The formation energy is relative to hcp Hf, ω-Zr (lower in r²SCAN than its usual form), ferromagnetic fcc Ni, rhombohedral Bi and rhombohedral Sb.", "No moments survive from a start with parallel spins.", "The band gap is indirect, from Γ to a point near k = (0.09, 0, 1). The least direct gap lies at Γ. Here k is in the reciprocal axes of the conventional cell.", "Spin–orbit coupling changes the gap by at most a third, and on average narrows the direct gaps by under a third of the least one, so the bands are taken not to be inverted by it.", "Without spin–orbit coupling, a narrow gap in r²SCAN of a compound of Sb, Te, Hg or Tl can be too wide as well as too narrow."]}, "run_times": {"relaxation_and_ground_state": ["The learned potential PET-OMat, first guess at the structure, which DFT may not use (11 atoms): 12 s on 4 vCPUs (AMD EPYC).", "r²SCAN single point, 4 runs (11 atoms): from 14 s (75 k-points) to 27 s (75 k-points, spin-polarised) on 4 vCPUs (AMD EPYC), summing to 88 s.", "r²SCAN relaxation (11 atoms, 75 k-points, 5 steps): 22 s on 4 vCPUs (AMD EPYC).", "r²SCAN single point with band energies, 3 runs (11 atoms, 5×5×5 k-mesh): from 23 s (bands at 11 k-points) to 38 s (bands at 70 k-points) on 4 vCPUs (AMD EPYC), summing to 87 s.", "r²SCAN+SOC single point with band energies, 2 runs (11 atoms, 75 k-points): 21 s (bands at 10 k-points) and 42 s (with a search for the band edges over many further k-points) on 16 vCPUs (AMD EPYC).", "Together these used 31 vCPU-minutes."]}}